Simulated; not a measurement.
{"property": "migration barrier, by several methods", "host": "BAs", "host_structure": "zinc-blende", "defect": "interstitial Zn", "charge": 0, "unpaired_electrons": 0, "definition": "The highest point of the lowest path that was found on which the guest can travel without end in at least one direction, counted from the defect's lowest form (a form is a relaxed local minimum), at a fixed charge and spin. As for diffusion in equilibrium, the path needn't pass through that form, though a guest that starts there has to get out of it first. The guest may take a host atom's site while that atom stays beside it (within 3.3 Å for the lowest form, unless the path has a lower one, and about 4.7 Å on the way, or 0.3 Å more in the larger cell). It leaves out the energy to form the defect, and any trapping at others. That path is r²SCAN's, for travel in all three dimensions. A rough first look in r²SCAN tried the charges +2 and 0. This one was taken as the lowest of those over part of the gap. It needn't be the stable one at a given Fermi level.", "in_every_method": "The structures are r²SCAN's, in fixed supercells on the host's r²SCAN lattice, and the other methods' values are at those. A method shares the doubts of those that it builds on. There is no zero-point, thermal or spin–orbit term, and the two functionals have no added dispersion term. The values are for supercells with no spin polarisation, and a state with opposite moments on two parts of the defect can be lower.", "check_against_measurements": "Only the two functionals were set against measurements of anything like this defect. The search can miss a lower form or path, which no later method would mend, and a measured barrier can include trapping or be along a harder direction.", "methods": [{"method": "r²SCAN", "program": "dft", "how": "Plane-wave PAW DFT, on the host's r²SCAN lattice, with the supercell fixed and all atoms free. Forms were relaxed from many starts and joined by climbing-image elastic bands, in r²SCAN at 420 eV, in 64 sites with 2×2×2 k-points. The search then went on from its low forms and hops in 216 sites with one mean-value k-point. In all it took 150 relaxations and 108 bands in r²SCAN. r²SCAN's barrier is from single points on the deciding structures, at 520 eV with 2×2×2 k-points. Those runs were made earlier, and aren't among the times below.", "known_error": "It missed 10 loosely measured barriers of interstitials, most in nitrides, by 0.43 eV on average (at worst 1.15 too low).", "doubts": ["Some of these results are doubtful; see the notes after them."], "barrier_eV": 0.76, "notes_on_the_results": {"doubts": ["In r²SCAN a form with the displaced host atom further from the guest, or the host further rearranged, lies up to 0.3 eV below the lowest compact form. It isn't the zero here, so the barrier may be too low by that much, or the defect may break up before it travels."]}}, {"method": "HSE06", "program": "dft", "how": "r²SCAN's value, plus the change from r²SCAN to HSE06 in self-consistent single points, in 64 sites at 520 eV with 2×2×2 k-points.", "known_error": "With its own structures it did about as well as r²SCAN on those.", "barrier_eV": 0.73}, {"method": "RPA+ on r²SCAN's orbitals", "program": "dft", "how": "r²SCAN's value, plus the change from r²SCAN to exact exchange with random-phase correlation and a local short-range correction, evaluated once on r²SCAN's orbitals. That is for the whole cell of 64 sites at 500 eV, without the cores' correlation, at the one k-point (½, ½, 0).", "known_error": "It wasn't checked on this sort of defect, and was no nearer than r²SCAN to other guests' measured barriers. Another k-point moved its change by up to 0.24 eV in a test with a small gap, and by 0.03 or less in four others.", "barrier_eV": 0.72, "each_run_with_its_scf": ["13.4 minutes on 32 vCPUs, with 18 GiB", "12.3 minutes on 32 vCPUs, with 18 GiB"]}, {"method": "RPA+ on HSE06's orbitals", "program": "dft", "how": "HSE06's value, plus the change from HSE06 to exact exchange with random-phase correlation and a local short-range correction, evaluated once on HSE06's orbitals. That is for the whole cell of 64 sites at 500 eV, without the cores' correlation, at the one k-point (½, ½, 0).", "known_error": "It wasn't checked on this sort of defect, and was no nearer than r²SCAN to other guests' measured barriers. Other k-points moved its change by up to 0.05 eV in five hops in Si and Ge.", "barrier_eV": 0.75, "each_run_with_its_scf": ["14.2 minutes on 32 vCPUs, with 21 GiB", "17.9 minutes on 32 vCPUs, with 21 GiB"]}, {"method": "CCSD(T) embedded in RPA+", "program": "dft", "how": "The value in RPA+ on HSE06's orbitals, plus the change when coupled cluster with singles, doubles and perturbative triples replaces it for a region around the defect, in the same cell and at the same k-point. It keeps about 8 to 11 virtual natural orbitals for each occupied one, with an MP2 correction for more. The rest of the crystal stays in RPA+.", "known_error": "It wasn't checked on this sort of defect, and was no nearer than r²SCAN to other guests' measured barriers. A larger region or more virtual orbitals moved it by up to 0.03 eV in five simple closed-shell hops.", "why_null": "It wasn't run, since a region of whole shells, with all the nearest neighbours of the atoms that change, would have over about 48 occupied orbitals, the limit that was set for these machines' memory.", "barrier_eV": null}], "structures": {"about": "r²SCAN's places in the smaller cell, in Å, of the atoms near the change, at the minimum and then at the saddle, where like atoms are paired by nearness. The saddle needn't lie beside the minimum, so the arrows needn't show a single hop, and an atom's periodic image may be nearer to the guest than the place that is shown.", "unit_cell_ang": [[4.784, 0.0, 0.0], [0.0, 4.784, 0.0], [0.0, 0.0, 4.784]], "supercell_ang": [[0.0, 0.0, 9.568], [9.568, 0.0, 0.0], [0.0, 9.568, 0.0]], "atoms": ["Zn 0.00 0.00 0.00 → -0.69 -1.21 -1.12", "B -2.41 -0.10 1.62 → -0.31 0.17 0.26", "B -2.33 -0.03 3.13 → -2.48 -0.04 2.50", "As -1.25 -1.54 1.11 → -1.30 -1.21 1.38", "As -3.71 1.20 0.98 → -3.63 1.15 1.24", "As 1.28 1.24 1.36 → 1.17 1.13 1.22", "As -1.33 1.26 -1.30 → -1.30 1.29 -1.12", "B 0.01 -2.50 -2.38 → 0.08 -2.58 -2.50", "As 1.28 -1.37 -1.26 → 1.56 -1.50 -1.41", "B -2.47 -2.58 -0.07 → -2.40 -2.44 0.05", "B -2.44 -0.05 -2.40 → -2.40 -0.04 -2.35", "As -1.21 -3.70 -1.21 → -1.20 -3.72 -1.16", "As -1.19 -1.26 -3.52 → -1.20 -1.25 -3.63", "As -3.66 -1.31 3.79 → -3.63 -1.26 3.63", "As -1.07 1.24 3.84 → -1.21 1.15 3.62", "As -3.62 -1.28 -1.21 → -3.63 -1.25 -1.16", "B -4.88 -0.08 -0.07 → -4.82 -0.06 0.03", "B -2.45 2.43 -0.07 → -2.48 2.41 0.05", "B 0.01 2.37 2.47 → -0.01 2.32 2.41"]}, "run_times": ["r²SCAN single point, in the DFT code, 2 runs (65 atoms): 17 to 20 s each on 16 vCPUs (AMD EPYC).", "HSE06 single point, in the DFT code, 2 runs (65 atoms): 82 to 87 s each on 16 vCPUs (AMD EPYC).", "RPA+ single point on r²SCAN's orbitals, in the DFT code, 2 runs (65 atoms): 740 to 804 s each on 32 vCPUs (AMD EPYC).", "RPA+ single point on HSE06's orbitals, in the DFT code, 2 runs (65 atoms): 854 to 1,079 s each on 32 vCPUs (AMD EPYC)."]}